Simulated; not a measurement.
{"formula": "HfRh3", "space_group": "Pm-3m", "property": "the elastic constants, and the bulk, shear and Young's moduli, in a hybrid", "method": {"name": "small strains in a hybrid, starting from the crystal as relaxed in PBE0", "program": "dft", "run_in": "PBE0", "as_run": ["The DFT code strained the relaxed crystal in PBE0. Its stresses are corrected for a coarse k-mesh by runs of r²SCAN. r²SCAN has next to no gap there, so that correction is rough. With unscreened exchange a metal's shear constants may be further off."], "in_general": "The crystal is strained slightly along each independent direction, in the hybrid that relaxed it and its own magnetic order. Each cell's atoms are relaxed on a coarse k-mesh, and r²SCAN's change of stress on a fine one corrects for that, except in a magnetic or correlated insulator, or where a strain nearly closes r²SCAN's gap. The moduli are Hill's means at 0 K. The DFT code relaxes the crystal and each strained cell's atoms, and gives the stresses. Our own scripts combine them and fit the constants."}, "caution": "Some of these results are doubtful; see the notes after them.", "structure": {"cell": {"a": 3.904}, "sites": [["Hf", "1a", 0, 0, 0], ["Rh", "3c", 0, 0.5, 0.5]], "relaxed_in": "PBE0", "starting_structure": "a measured one from the Crystallography Open Database"}, "values": {"bulk_modulus_in_GPa": 246, "shear_modulus_in_GPa": 141, "Young's_modulus_in_GPa": 356}, "notes_on_the_results": {"notes": ["The DFT code strained the relaxed crystal in PBE0. Its stresses are corrected for a coarse k-mesh by runs of r²SCAN. r²SCAN has next to no gap there, so that correction is rough. With unscreened exchange a metal's shear constants may be further off.", "Elastic constants in GPa (atoms relaxed under strains of about 2%): C₁₁ = 385, C₁₂ = 176, C₄₄ = 173.", "A polycrystal, by Hill's mean: bulk modulus 246 GPa, shear modulus 141 GPa, Young's modulus 356 GPa, Poisson's ratio 0.26.", "With 686 k-points on the coarse mesh in place of 500, the bulk and shear moduli are 247 and 142 GPa, and single strains' stiffnesses move by up to 3%.", "Held at the hybrid's lattice and not its own, and with its atoms relaxed, r²SCAN gives a bulk modulus of 250 GPa and a shear modulus of 129 GPa."], "on_the_method": {"caveats": ["With 686 k-points on the coarse mesh in place of 500, the bulk and shear moduli are 247 and 142 GPa, and single strains' stiffnesses move by up to 3%."]}}, "run_times": {"this_calculation": ["r²SCAN relaxation in a fixed cell for the elastic constants, 3 runs (4 atoms, 19×19×19 k-mesh, 1 step): 4 to 32 s each on 16 vCPUs, summing to 53 s.", "PBE0 relaxation in a fixed cell for the elastic constants, 2 runs (4 atoms, 500 k-points, 1 step): 41 to 75 s each on 16 vCPUs.", "r²SCAN single point for the elastic constants, 4 runs (4 atoms): from 4 s (500 k-points) to 5 s (686 k-points) on 4 vCPUs (AMD EPYC), summing to 18 s.", "r²SCAN single point for the elastic constants, 2 runs (4 atoms, 19×19×19 k-mesh): 17 s each on 16 vCPUs (Intel Xeon).", "PBE0 single point for the elastic constants, 2 runs (4 atoms, 686 k-points): 65 s to 5.0 min each on 16 vCPUs (AMD EPYC).", "Together these used 2.6 vCPU-hours."]}}